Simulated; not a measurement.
{"formula": "TlPbGeCl5", "space_group": "C2/c", "property": "relaxed structure and formation energy", "method": {"name": "r²SCAN+rVV10", "program": "dft"}, "notes": ["A learned potential took the relaxation's first steps, and DFT finished it. No distortion of lower symmetry was looked for, except any that an order of spins or orbitals brings, so the crystal may be unstable against one.", "The values with spin–orbit coupling rest on a further run, with no atom moved. All the others leave it out. In our tests on four compounds of Pb, formation energies lay 0.12 eV per atom below measured enthalpies on average without the coupling, and 0.03 below with it.", "The hull is built from a list of measured and predicted phases of these elements, in the same method. Most of those were relaxed by a learned potential and then loosely by DFT, which in a few left the potential's cell as it was.", "Without spin–orbit coupling, which lowers free atoms of Tl, Pb, Bi and Po, the cohesive energy is too high.", "A label such as Cl1 counts that element's sites, in the structure's order.", "The formation energy is relative to hcp Tl, fcc Pb, diamond Ge and Cl₂ molecules.", "Our list of phases has no other structure of this formula, so none was compared.", "Without spin–orbit coupling, the gap in r²SCAN+rVV10 of a halide of Tl or Pb is typically about 10% too narrow.", "With spin–orbit coupling a gap in r²SCAN+rVV10 is usually too narrow, so it needn't be nearer the real one than the gap without."], "structure": {"cell": {"a": 10.164, "b": 11.219, "c": 9.426, "beta": 112.43}, "sites": [["Tl", "4e", 0, 0.0809, 0.25], ["Pb", "4c", 0.25, 0.25, 0], ["Ge", "4e", 0, 0.4943, 0.25], ["Cl", "4e", 0, 0.8111, 0.25], ["Cl", "8f", 0.0157, 0.3477, 0.0769], ["Cl", "8f", 0.2181, 0.0092, 0.0952]], "relaxed_in": "r²SCAN+rVV10", "before_relaxation": {"source": "a calculated one from the Alexandria database", "space_group": "C2/c", "cell": {"a": 10.219, "b": 11.518, "c": 10.159, "beta": 113.11}, "sites": [["Tl", "4e", 0, 0.0651, 0.25], ["Pb", "4c", 0.25, 0.25, 0], ["Ge", "4e", 0, 0.4835, 0.25], ["Cl", "4e", 0, 0.796, 0.25], ["Cl", "8f", 0.0272, 0.3403, 0.0923], ["Cl", "8f", 0.2182, 0.0149, 0.0887]]}}, "values": {"formation_energy_eV_per_atom": -1.143, "energy_above_hull_meV_per_atom": 93, "cohesive_energy_eV_per_atom": 3.15, "band_gap_eV": 3.19, "gap_is_direct": false, "least_direct_gap_eV": 3.21, "density_g_per_cm3": 4.42, "volume_Å3_per_atom": 31.04, "magnetic_order": "none", "formation_energy_with_spin_orbit_eV_per_atom": -1.081, "band_gap_with_spin_orbit_eV": 2.67, "least_direct_gap_with_spin_orbit_eV": 2.69, "dimensions_of_bonding": 3, "is_polar": false, "nearest_neighbours_Å": {"Ge–Cl": 2.36, "Pb–Cl": 2.81, "Tl–Cl": 3.03}, "neighbours": {"Tl": "7 Cl at 3.03 to 3.44 Å", "Pb": "6 Cl (2 at 2.81, 2 at 2.90 and 2 at 2.95 Å) [PbCl₆ octahedron, angles 75 to 105°]", "Ge": "4 Cl (2 at 2.36 and 2 at 2.68 Å, the nearest two 92° apart) [GeCl₄, with angles of 90, 92, 95 and 173°]", "Cl1": "2 Pb at 2.81 Å and 1 Tl at 3.03 Å", "Cl2": "1 Ge at 2.36 Å, 1 Pb at 2.95 Å (Ge–Cl–Pb 134°) and 1 Tl at 3.44 Å", "Cl3": "1 Ge at 2.68 Å, 1 Pb at 2.90 Å and 2 Tl at 3.19 and 3.32 Å"}, "shortest_distances_of_other_pairs_Å": {"Pb–Ge": 3.96}, "lowest_mixture_of_other_formulas": [{"formula": "TlGeCl3", "space_group": "P2_1/m", "share_of_atoms": 0.625, "formation_energy_eV_per_atom": -1.101, "structure_is_from": "Alexandria"}, {"formula": "PbCl2", "space_group": "Pnma", "share_of_atoms": 0.375, "formation_energy_eV_per_atom": -1.464, "structure_is_from": "the Materials Project"}], "energy_above_that_mixture_meV_per_atom": 93}, "notes_on_the_results": {"notes": ["Through its 7 Cl, Tl shares edges with 2 Tl, 4 Pb and 1 Ge, and corners with 4 Ge. Through its 6 Cl, Pb shares edges with 4 Tl, and corners with 2 Pb (Pb–Cl–Pb 152°) and 4 Ge. Through its 4 Cl, Ge shares an edge with 1 Tl, and corners with 4 Tl and 4 Pb.", "No moments survive from a start with parallel spins.", "The band gap is indirect, from a point near k = (0.27, 0, −0.34) to Γ. At their nearest, the two edges' k-points lie 0.24 Å⁻¹ apart. The least direct gap lies at Γ. Here k is in the reciprocal axes of the conventional cell."], "on_the_method": {"known_error": "On compounds with a large volume per atom in our tests, it missed measured formation enthalpies by 0.06 eV per atom and volumes by 1.7% on average. Its competing phases and elements may have used any of our builds. Put on one zero, their energies agreed within 0.13 meV per atom in nine of ten, but about one magnetic run in fifty ended in another state."}}, "run_times": {"relaxation_and_ground_state": ["The learned potential PET-MAD, first guess at the structure, which DFT may not use (16 atoms): 10 s on 4 vCPUs (AMD EPYC).", "r²SCAN+rVV10 single point, 2 runs (16 atoms): 14 s (16 k-points) and 37 s (18 k-points, spin-polarised) on 4 vCPUs (Intel Xeon).", "r²SCAN+rVV10 relaxation, 2 runs (16 atoms): 15 s (18 k-points, 9 steps) and 16 s (96 k-points, 3 steps) on 16 vCPUs (Intel Xeon).", "r²SCAN+rVV10 single point with band energies, 3 runs (16 atoms, 3×3×3 k-mesh): from 8 s (bands at 10 k-points) to 16 s (bands at 56 k-points) on 16 vCPUs (Intel Xeon), summing to 34 s.", "r²SCAN+rVV10+SOC single point with band energies, 2 runs (16 atoms, 16 k-points): 19 s (bands at 10 k-points) and 23 s (with a search for the band edges over many further k-points) on 16 vCPUs (Intel Xeon).", "Together these used 33 vCPU-minutes."]}}